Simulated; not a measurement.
{"formula": "PdBiSb", "space_group": "F-43m", "property": "optical response and colour of a metal", "method": {"name": "r²SCAN+rVV10", "program": "dft", "known_error": "In our tests on 21 metals, its reflectance near 633 nm missed the measured one by 4 percentage points in the median, but by 19 to 28 in copper, TiN and AuAl₂, and in an earlier test by 38 in VN."}, "notes": ["The spectrum is that of independent particles, without local fields or spin–orbit coupling. The free electrons' damping isn't calculated, but taken as 0.1 eV. The transitions between bands are smeared by 0.1 eV, and their lifetimes, which would smooth peaks and dips, are left out.", "A reflectance is a flat surface's at normal incidence, and the colour is that of its mirror reflection in daylight. They and ε are means over polarisations. The film is free-standing and has that mean ε, and the sunlight is AM1.5G. The sphere is far smaller than the wavelength, and a value for a range is a mean over photon energy. The dip is the lowest clear local minimum from 390 to 750 nm, and its place is only rough.", "The lowest plasmon is taken as the first energy at which ε₁ rises through zero with an ε₂ under 2, or under 5 if that zero is sharp. The strongest peak of energy loss can lie far higher. Over 8 eV ε₁ often grazes zero, so the plasmon can be many eV wide, and another zero could have counted. Its energy hasn't been tested against measurement."], "caution": "The crystal's structure or ground state is in some doubt; see the notes after the results.", "values": {"unscreened_plasma_energy_of_free_electrons_eV": 4.15, "lowest_plasmon_eV": 14.8, "interband_onset_eV": null, "reflectance_percent": {"450 nm": 69, "550 nm": 65, "633 nm": 58, "650 nm": 61}, "permittivity_at_633_nm": {"ε1": -4.8, "ε2": 19}, "dip_in_reflectance": {"wavelength_nm": 620, "reflectance_percent": 58}, "interband_ε2": {"0.5 eV": 165, "0.75 eV": 121, "1 eV": 83, "1.25 eV": 39, "1.5 eV": 29, "2 eV": 21, "3 eV": 9.1, "5 eV": 11}, "plasmonic_quality_−ε1/ε2_at_633_nm": 0.26, "colour_CIELAB": {"L*": 84, "a*": -5, "b*": -4, "C*": 6}, "sunlight_absorbed_by_an_opaque_piece_percent": 28, "daylight_through_a_10_nm_film_percent": 17, "absorption_of_a_small_sphere_in_water_um2_per_um3": {"400 to 700 nm": 14, "700 to 1350 nm": 3.0}, "mean_interband_ε2_from_800_to_2500_nm": 85}, "structure": {"cell": {"a": 6.668}, "sites": [["Pd", "4a", 0, 0, 0], ["Bi", "4c", 0.25, 0.25, 0.25], ["Sb", "4d", 0.75, 0.75, 0.75]], "relaxed_in": "r²SCAN+rVV10", "starting_structure": "a calculated one from the Alexandria database"}, "ground_state": {"method": "r²SCAN+rVV10", "program": "dft", "energy_above_hull_meV_per_atom": 57, "magnetic_order": "none"}, "notes_on_the_results": {"notes": ["The mean ε₁ first rises through zero at 0.32 eV, but with an ε₂ of 66 that is too damped to count as a plasmon. The lowest zero that is sharp, or has little loss, is the plasmon at 14.80 eV.", "Up to 8 eV, the mean ε₂ of the transitions between bands has local peaks of 171 at 0.6 eV, 26 at 2.2 eV and 12 at 4.6 eV. It is already over 1 at 0.3 eV, the lowest energy that is looked at, so no onset is given. A clear window, in which it stays under 1 just above the plasmon, is looked for only where the plasmon lies under 5 eV.", "Between 0.5 and 5 eV, a small sphere of it in water absorbs with its most prominent peak at 3.52 eV, where its cross-section for each volume is 56 μm² per μm³ and ε is −3.4 + 6.7i. The sphere's plasmon needs ε₁ near −3.5 and a small ε₂.", "The remaining notes are on the crystal's structure and ground state.", "Another structure of this formula, one built by analogy with a form of PtBiSb, in space group P2_13, lies 39 meV per atom below the crystal."]}, "run_times": {"this_property": ["r²SCAN+rVV10 single point with independent-particle optics (3 atoms, 9×9×9 k-mesh, 52 bands, k·p interpolation between the k-points): 24 s on 4 vCPUs (AMD EPYC)."]}}